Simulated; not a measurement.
{"formula": "Sr4AuBi2", "space_group": "R-3m", "property": "orbital make-up of the electronic states", "method": {"name": "r²SCAN+rVV10, with Löwdin's projections of the states", "program": "our DFT code", "known_error": "In our tests on 61 crystals, our DFT code and VASP agreed within 0.05 eV on a centre and 1 point on a share nine times in ten, but another choice of orbitals often changes a share by 10 to 60% of itself, and typically moves a centre by 0.1 eV, or by 0.3 for an early metal's d and 0.7 for a metal's p."}, "notes": ["Our DFT code projects the states on free atoms' orbitals, made orthogonal by Löwdin's method, and our own script averages over energy, so counts and shares are approximate.", "A shell's centre is the mean energy of the middle 80% of its filled states, over all its element's atoms, and its marks are the means around their 10% and 90% points. Its count includes its share of the bonds, so a formally empty shell has one too.", "Energies are from the Fermi level, and states are counted down to −12 eV, or −17 for Bi 6s and Bi 6p. A shell may have gaps between its marks, so its centre is a mean and needn't be a level. Weight in a distant band can pull a mark far out, and the centre too.", "Densities of states are of both spins, and are converged to about 5%, except beside narrow peaks and in dips. Those at the Fermi level are averaged over about 0.1 eV, so beside a steep edge they take in its tail.", "The rest of the states lies in shells that aren't named, such as most elements' outer s, or in no orbital, as between the atoms. Most metals' empty p shells aren't projected on, so their neighbours' counts and shares take in part of that weight.", "The empty d shell of Sr is projected on for the shares, and not for the counts.", "The d shell of Sr is wide enough to take in part of the neighbours' states, so its weight at the Fermi level can be too high.", "These states are calculated without spin–orbit coupling, which would split Au 5d and Bi 6p."], "values": {"filled_shells": {"Au 5d": {"electrons_per_atom": 9.9, "centre_eV": -4.88, "lower_mark_eV": -5.0, "upper_mark_eV": -4.7}, "Bi 6s": {"electrons_per_atom": 1.8, "centre_eV": -11.2, "lower_mark_eV": -11.3, "upper_mark_eV": -10.7}, "Bi 6p": {"electrons_per_atom": 4.8, "centre_eV": -2.55, "lower_mark_eV": -3.8, "upper_mark_eV": -2.0}}, "states_at_the_fermi_level_per_eV_per_atom": 0.49, "mean_states_per_eV_per_atom_in_ranges_from_the_fermi_level": {"−1.5 to 0 eV": 0.1, "−0.3 to 0 eV": 0.48, "0 to 0.3 eV": 0.5, "0 to 1.5 eV": 0.85}, "shares_at_the_fermi_level_percent": {"Sr 4d": 72, "Bi 6s": 4, "Bi 6p": 4, "the rest": 19}, "states_at_the_fermi_level_per_eV_per_atom_of_its_element": {"Sr 4d": 0.62, "Au 5d": 0.012, "Bi 6s": 0.076, "Bi 6p": 0.066}}, "structure": {"cell": {"a": 5.598, "c": 27.554}, "sites": [["Sr", "6c", 0, 0, 0.1213], ["Sr", "6c", 0, 0, 0.3708], ["Au", "3a", 0, 0, 0], ["Bi", "6c", 0, 0, 0.2458]], "relaxed_in": "r²SCAN+rVV10", "starting_structure": "a calculated one from the Alexandria database"}, "ground_state": {"method": "r²SCAN+rVV10", "program": "our DFT code", "energy_above_hull_meV_per_atom": 96, "magnetic_order": "none"}, "notes_on_the_results": {"notes": ["Within 1.5 eV of the Fermi level the density of states, per eV and atom and averaged over about 0.1 eV, is highest (1.24) at +1.45 eV. Unaveraged, it is under 0.002, as in a gap or a very light band, from about −1.18 to −0.33 eV."]}, "run_times": {"this_property": ["Our DFT code, r²SCAN+rVV10 single point with density of states, 2 runs (7 atoms, 8×8×8 k-mesh, 14×14×14 k-mesh for the density of states): 37 to 43 s each on 16 vCPUs (Intel Xeon).", "Of these, the runs added for the analysis of the shells (methods run: r²SCAN+rVV10) used 9.9 vCPU-minutes.", "Of these, the runs added for the analysis of the Fermi level (methods run: r²SCAN+rVV10) used 11 vCPU-minutes.", "A calculation may also rest on runs that weren't added for it."]}}